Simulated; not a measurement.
{"formula": "CrU2S6", "space_group": "P2_1/c", "property": "band gap", "method": {"name": "HSE06, without phonons or spin–orbit coupling", "program": "dft", "known_error": "In our tests HSE06 left no gap in two magnets that are measured to have one of about 1 eV or more."}, "notes": ["The calculation keeps the crystal's symmetry, so it could miss a gap that needs orbitals or charges to order, or atoms to pair.", "The remaining notes are on the crystal's structure and ground state.", "A partly filled 5f shell has several states in r²SCAN, and a calculation can end in one that is up to 0.1 eV per atom above the lowest, with another gap and another ranking of the magnetic orders.", "The ground state's moments on uranium are the spins alone, without the orbital moments that spin–orbit coupling brings. The real moments on uranium, and their order, may be quite different, or they may vanish.", "r²SCAN puts the filled 5f levels of uranium too high and the empty ones too low, which can close a gap, and then makes its magnetic order unreliable.", "Without a U, r²SCAN can turn an insulating sulfide or selenide with moments into a metal, as r²SCAN did GaV₄S₈ in our tests, though most such metals had no gap in HSE06 either.", "r²SCAN can give a metal moments that are too large, or that the real one lacks, and can choose the wrong order."], "structure": {"cell": {"a": 6.044, "b": 6.954, "c": 10.527, "beta": 124.05}, "sites": [["Cr", "2a", 0, 0, 0], ["U", "4e", 0.3034, 0.1195, 0.7525], ["S", "4e", 0.1136, 0.0388, 0.2525], ["S", "4e", 0.2167, 0.6913, 0.0622], ["S", "4e", 0.386, 0.1718, 0.0572]], "relaxed_in": "r²SCAN", "starting_structure": "a calculated one from the Alexandria database"}, "values": {"band_gap_eV": 0.0}, "ground_state": {"method": "r²SCAN", "program": "dft", "energy_above_hull_meV_per_atom": 37, "band_gap_eV": 0.0, "band_gap_with_spin_orbit_eV": 0.0, "magnetic_order": "ferromagnetic"}, "notes_on_the_results": {"notes": ["It isn't counted as a half-metal in HSE06: the minority spin has a gap of 1.81 eV, but the Fermi level lies at or beyond its lower edge."]}, "run_times": {"this_property": ["HSE06 single point with band energies, 4 runs (18 atoms, 54 k-points, bands at 14 k-points, spin-polarised): 14 to 18 min each on 32 vCPUs (Intel Xeon), summing to 62 min.", "PBEsol+U single point, 7 runs (18 atoms, 8 k-points, spin-polarised): 32 s to 4.3 min each on 4 vCPUs (Intel Xeon), summing to 8.8 min.", "PBEsol+U search for the lowest filling of the orbitals (18 atoms, 8 k-points, spin-polarised, light settings): 5.0 min on 4 vCPUs (Intel Xeon).", "Together these used 34 vCPU-hours."]}}